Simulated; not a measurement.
{"formula": "Cu2CdSiSe4", "space_group": "Pmn2_1", "property": "elastic stiffness", "method": {"name": "r²SCAN, from the stresses under strains of about 1% with the atoms relaxed, at 0 K", "program": "dft", "known_error": "In our tests of r²SCAN on semiconductors and insulators without moments, the bulk modulus was typically 6% from the measured one (167 crystals), and the shear modulus 4%, mostly too high (57)."}, "notes": ["The constants are the independent ones, in Voigt's notation, with x along a and y in the plane of a and b.", "The first three moduli are a polycrystal's, as Hill's means of Reuss's and Voigt's bounds, and they give the sound speeds and the Debye temperature. The hydrostatic bulk modulus is a single crystal's, in the limit of zero pressure. The minimum conductivity is Cahill's estimate of what vibrations alone would carry in the same solid fully disordered, at high temperature, and isn't the crystal's.", "An elastically stable crystal can still have unstable vibrations.", "The remaining notes are on the crystal's structure and ground state.", "r²SCAN puts Cu's and Ag's filled d levels too high, so such a compound's gap is typically 0.6 to 1.1 eV too narrow, and can close."], "structure": {"cell": {"a": 8.015, "b": 6.81, "c": 6.569}, "sites": [["Cu", "4b", 0.2522, 0.1757, 0], ["Cd", "2a", 0, 0.6513, 0.0053], ["Si", "2a", 0, 0.3217, 0.5074], ["Se", "2a", 0, 0.2924, 0.1577], ["Se", "2a", 0, 0.6473, 0.6004], ["Se", "4b", 0.2277, 0.1571, 0.635]], "relaxed_in": "r²SCAN", "starting_structure": "a calculated one from the Materials Project"}, "values": {"bulk_modulus_GPa": 66.2, "shear_modulus_GPa": 25.7, "young_modulus_GPa": 68.3, "poisson_ratio": 0.33, "elastically_stable": true, "elastic_constants_GPa": {"C11": 103, "C12": 52.3, "C13": 43.5, "C22": 97.6, "C23": 40.3, "C33": 125, "C44": 21.4, "C55": 22.7, "C66": 24.4}, "density_g_per_cm3": 5.4, "hydrostatic_bulk_modulus_GPa": 66.1, "bulk_modulus_bounds_GPa": [66.1, 66.4], "shear_modulus_bounds_GPa": [25.1, 26.3], "universal_anisotropy_index": 0.25, "bulk_over_shear_modulus": 2.58, "young_moduli_along_x_y_z_GPa": [70.2, 67.9, 102], "linear_compressibilities_along_x_y_z_per_TPa": [4.92, 5.78, 4.42], "longitudinal_sound_speed_km_per_s": 4.31, "transverse_sound_speed_km_per_s": 2.18, "mean_sound_speed_km_per_s": 2.44, "debye_temperature_K": 258, "minimum_lattice_thermal_conductivity_W_per_m_K": 0.61}, "ground_state": {"method": "r²SCAN", "program": "dft", "energy_above_hull_meV_per_atom": 0, "magnetic_order": "none"}, "run_times": {"this_property": ["r²SCAN relaxation in a fixed cell for the elastic constants, 7 runs (16 atoms, 150 k-points): from 78 s (2 steps) to 6.2 min (6 steps) on 16 vCPUs (AMD EPYC), summing to 26 min."]}}